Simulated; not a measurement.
{"formula": "Pd2TiIn", "space_group": "Fm-3m", "property": "surface energy and work function", "of": {"face": "(1 1 1)", "termination": "half a plane of In, with Pd at 0.92 Å beneath it as cut"}, "method": {"name": "r²SCAN on a slab", "program": "dft", "known_error": "In our r²SCAN tests, work functions were 0.2 eV too low on average and up to 0.7 (37 faces of 16 crystals), and five elements' mean surface energies within 21% of measurement; compounds' are untested."}, "notes": ["The surface stress is rough: in our test on one face of a metal, it went from 0.8 to 1.9 N/m with the mesh and the thickness.", "The cut leaves half of one plane on each side, and a face that ends in a whole plane can have very different values.", "The cut breaks 22.5 Pd–In (2.77 Å), 16.9 Pd–Pd (3.20 Å), 16.9 Ti–In (3.20 Å) and 11.3 Pd–Ti (2.77 Å) bonds per nm², for the two new faces together.", "The slab is bare and stoichiometric. A learned potential (PET-OMat) chose its cut and starting positions, from which r²SCAN relaxed it. A reconstruction may have been missed, and no other thickness was tried."], "caution": "The crystal's structure or ground state is in some doubt; see the notes after the results.", "values": {"surface_energy_J_per_m2": 1.57, "work_function_eV": 4.58, "tensile_surface_stress_averaged_over_directions_N_per_m": 2.4, "outer_atoms_move_out_from_slab_middle_A": {"In": -0.13}}, "structure": {"cell": {"a": 6.401}, "sites": [["Pd", "8c", 0.25, 0.25, 0.25], ["Ti", "4a", 0, 0, 0], ["In", "4b", 0.5, 0.5, 0.5]], "relaxed_in": "r²SCAN", "starting_structure": "a calculated one from the Materials Cloud three-dimensional crystals database, as copied in the data set Massive Atomic Diversity", "slab": {"atoms": 32, "thickness_A": 14.8, "surface_cell": {"a": 4.53, "b": 7.84, "gamma": 90.0}}}, "ground_state": {"method": "r²SCAN", "program": "dft", "energy_above_hull_meV_per_atom": 0, "magnetic_order": "none"}, "notes_on_the_results": {"notes": ["Another cut of this face gives 1.62 J/m², as the mean of its two sides.", "Another cut of this face gives 1.61 J/m², as the mean of its two sides.", "The remaining notes are on the crystal's structure and ground state.", "Learned potentials relaxed some other structures of this formula and put them higher, and DFT didn't calculate them, so one may still be lower."]}, "run_times": {"this_property": ["The learned potential PET-OMat, first guess at the structure, which DFT may not use (4 atoms): 6 s on 4 vCPUs (Intel Xeon).", "The learned potential PET-OMat, screening and relaxations of candidate slabs, 3 runs (at most 112 atoms): from 24 s (1 face) to 85 s (8 faces) on 16 vCPUs, summing to 2.3 min.", "r²SCAN relaxation in a fixed cell, 6 runs (cell with vacuum): from 18 s (16 atoms, 64 k-points, 5 steps) to 76 s (32 atoms, 40 k-points, 5 steps) on 16 vCPUs (AMD EPYC), summing to 4.6 min.", "r²SCAN single point, 5 runs (cell with vacuum): from 21 s (20 atoms, 144 k-points) to 76 s (32 atoms, 84 k-points) on 16 vCPUs (AMD EPYC), summing to 3.9 min.", "r²SCAN single point, 6 runs: from 27 s (4 atoms, 3,024 k-points) to 99 s (8 atoms, 1,512 k-points) on 4 vCPUs (AMD EPYC), summing to 5.4 min.", "Together these used 3.2 vCPU-hours.", "These runs were for 6 cuts of its faces together."]}}